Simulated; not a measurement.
{"formula": "Sr2Ni2AsP", "space_group": "P-6m2", "property": "Bader charges", "method": {"name": "r²SCAN, with Bader's analysis of the density", "program": "our DFT code", "known_error": "In our tests on over 100 crystals, our DFT code's and VASP's mean charges of an element differed by 0.01 e in the median, and by about 0.3 e at most, in perchlorates, where our DFT code's match a calculation with all the electrons."}, "notes": ["Sites are numbered by element in the order of the structure's list, and are given only where an element's atoms differ by 0.05 e or more.", "A Bader charge is not an oxidation state: in a salt it's usually smaller, and in an alloy it also counts how the atoms share the space.", "Our own script averages the atoms' charges, and gives any maximum of the density on a bond between two like atoms of a non-metal or metalloid to those atoms.", "Electrons between the atoms, as in an electride, count as an atom's unless the density has a maximum there."], "caution": "The crystal's structure or ground state is in some doubt; see the notes after the results.", "values": {"mean_charges_e": {"Sr": 1.39, "Ni": -0.28, "As": -1.03, "P": -1.2}, "charges_of_unlike_sites_e": {"Ni1": -0.24, "Ni2": -0.31}, "mean_basin_volumes_Å3": {"Sr": 18.6, "Ni": 17.7, "As": 26.5, "P": 25.2}}, "structure": {"cell": {"a": 3.982, "c": 9.049}, "sites": [["Sr", "2g", 0, 0, 0.2429], ["Ni", "1c", "1/3", "2/3", 0], ["Ni", "1f", "2/3", "1/3", 0.5], ["As", "1d", "1/3", "2/3", 0.5], ["P", "1e", "2/3", "1/3", 0]], "relaxed_in": "r²SCAN", "starting_structure": "a calculated one from the Open Quantum Materials Database"}, "ground_state": {"method": "r²SCAN", "program": "our DFT code", "energy_above_hull_meV_per_atom": 68, "magnetic_order": "ferromagnetic", "kind_of_order_is_decided_in_this_method": false}, "notes_on_the_results": {"notes": ["The remaining notes are on the crystal's structure and ground state.", "The magnetic order is undecided, since the lowest states are too close to rank with confidence. DFT often gives a metal weak moments that the real one lacks, so this one's may not be real."]}, "run_times": {"this_property": ["Our DFT code, r²SCAN single point with Bader charges (6 atoms, 882 k-points, spin-polarised): 2.9 min on 4 vCPUs (AMD EPYC)."]}}